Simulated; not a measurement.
{"formula": "Gd2W2O7", "space_group": "I4_1/a", "property": "phonon spectrum", "method": {"name": "harmonic phonons by finite displacements in r²SCAN+U", "program": "The DFT code for the forces and phonopy 4.13 for the interpolation, with our own scripts for the force constants and sums", "known_error": "In our tests of r²SCAN on magnetic insulators, mostly with a U, the highest optical frequency at Γ, without any longitudinal shift, was typically 1% from the measured one and at worst 35% (17 crystals), and the entropy, which lacks the spins' part, up to 22% too low (4)."}, "notes": ["The force constants are from frozen waves at 4 distinct wavevectors, on a superlattice that is at least 14 Å across.", "The LO–TO splitting is from Born charges and ε∞ found by perturbation theory with PBEsol+U, on the crystal as relaxed in PBEsol+U, with a U of 6.2 eV on W, so the longitudinal modes and the highest frequency are less sure than the rest.", "The sums over the modes are given whether or not the crystal survives to each temperature, and leave out anharmonicity, thermal expansion and the spins' part.", "An instability between the calculated wavevectors could be missed, as could a weak one to a uniform strain.", "The Debye temperature is that of a Debye spectrum with the same mean frequency, and can lie far from the usual one, which rests on the sound waves.", "The dispersion's lines are in the reciprocal axes of the conventional cell, and run from Γ up to the wave that doubles the primitive cell. A point with * is interpolated, which is least sure for the lowest branches, and can make a real mode imaginary. At ζ = 0 the longitudinal modes have their shift for that direction.", "Wavevectors q are in the reciprocal axes of the conventional cell.", "The values leave out spin–orbit coupling.", "The remaining notes are on the crystal's structure and ground state.", "The gap in r²SCAN+U may be too narrow, but a U on Mo or W can also open a gap in a crystal that is really a metal.", "The magnetic orders were compared without spin–orbit coupling, which is strong on W, and can change which is lowest.", "r²SCAN+U can choose the wrong magnetic order, or give one to a crystal that really has none.", "With a U, an order of the d orbitals can distort a crystal far more than it really does."], "caution": "Some of these results are doubtful; see the notes after them.", "structure": {"origin_choice": 2, "cell": {"a": 7.36, "c": 10.382}, "sites": [["Gd", "8c", 0, 0, 0], ["W", "8d", 0, 0, 0.5], ["O", "4a", 0, 0.25, 0.125], ["O", "8e", 0, 0.25, 0.4142], ["O", "16f", 0.209, 0.0348, 0.6332]], "relaxed_in": "r²SCAN+U (U = 3 eV on W)", "starting_structure": "a guess, made by putting other elements into another crystal's structure, and relaxing or resizing it with learned potentials"}, "values": {"has_imaginary_modes": false, "highest_frequency_cm-1": 752, "optical_frequencies_at_gamma_cm-1": [55, 55, 59, 82, 85, 95, 95, 96, 126, 126, 132, 134, 137, 137, 158, 181, 189, 189, 199, 199, 199, 213, 247, 250, 267, 267, 276, 297, 297, 307, 322, 327, 334, 334, 338, 360, 367, 367, 386, 386, 391, 391, 409, 418, 432, 432, 437, 507, 527, 527, 533, 535, 535, 535, 586, 586, 599, 604, 604, 621, 743, 748, 748], "frequencies_at_zone_boundary_cm-1": {"q = (1/2, 0, 1/2)": [57, 61, 66, 66, 74, 85, 97, 99, 105, 119, 124, 125, 130, 135, 140, 146, 148, 160, 163, 165, 180, 190, 194, 211, 211, 214, 246, 252, 275, 276, 280, 296, 298, 300, 318, 319, 330, 343, 357, 376, 379, 384, 403, 404, 410, 412, 414, 416, 424, 439, 509, 511, 530, 540, 546, 558, 587, 603, 604, 605, 613, 616, 672, 739, 744, 747], "q = (1/2, 1/2, 0)": [63, 63, 72, 72, 85, 85, 91, 91, 119, 119, 128, 128, 138, 138, 146, 146, 151, 151, 156, 156, 183, 183, 196, 196, 203, 203, 233, 233, 274, 274, 276, 276, 307, 307, 322, 322, 325, 325, 358, 358, 382, 382, 405, 405, 412, 412, 421, 421, 427, 427, 508, 508, 540, 540, 556, 556, 594, 594, 610, 610, 616, 616, 708, 708, 748, 748], "q = (0, 0, 1)": [65, 65, 78, 78, 79, 79, 92, 92, 120, 120, 123, 123, 144, 144, 149, 149, 151, 151, 162, 162, 184, 184, 194, 194, 200, 200, 253, 253, 267, 267, 273, 273, 292, 292, 345, 345, 348, 348, 360, 360, 386, 386, 388, 388, 405, 405, 413, 413, 426, 426, 511, 511, 541, 541, 542, 542, 594, 594, 608, 608, 616, 616, 705, 705, 751, 751]}, "dispersion_cm-1": {"(ζ, 0, 0)": {"ζ = 0": [0, 0, 0, 55, 58, 59, 82, 85, 95, 96, 105, 126, 130, 132, 134, 137, 138, 158, 181, 189, 199, 199, 199, 199, 213, 247, 250, 267, 269, 276, 297, 307, 317, 322, 327, 334, 334, 338, 360, 367, 386, 386, 391, 391, 409, 409, 418, 432, 437, 473, 507, 527, 533, 535, 535, 535, 586, 586, 599, 602, 604, 621, 657, 743, 748, 748], "ζ = 1/2*": [60, 61, 62, 69, 77, 86, 95, 101, 111, 112, 121, 129, 129, 131, 133, 144, 149, 159, 169, 178, 181, 185, 195, 197, 208, 214, 244, 262, 272, 278, 284, 289, 299, 304, 316, 329, 333, 340, 351, 367, 377, 397, 400, 402, 405, 409, 414, 423, 429, 431, 511, 512, 537, 538, 548, 548, 588, 601, 606, 606, 611, 619, 679, 731, 747, 748], "ζ = 1": [65, 65, 78, 78, 79, 79, 92, 92, 120, 120, 123, 123, 144, 144, 149, 149, 151, 151, 162, 162, 184, 184, 194, 194, 200, 200, 253, 253, 267, 267, 273, 273, 292, 292, 345, 345, 348, 348, 360, 360, 386, 386, 388, 388, 405, 405, 413, 413, 426, 426, 511, 511, 541, 541, 542, 542, 594, 594, 608, 608, 616, 616, 705, 705, 751, 751]}, "(ζ, ζ, 0)": {"ζ = 0": [0, 0, 0, 55, 58, 59, 82, 85, 95, 96, 105, 126, 130, 132, 134, 137, 138, 158, 181, 189, 199, 199, 199, 199, 213, 247, 250, 267, 269, 276, 297, 307, 317, 322, 327, 334, 334, 338, 360, 367, 386, 386, 391, 391, 409, 409, 418, 432, 437, 473, 507, 527, 533, 535, 535, 535, 586, 586, 599, 602, 604, 621, 657, 743, 748, 748], "ζ = 1/4*": [44, 46, 63, 64, 65, 82, 91, 97, 104, 106, 116, 122, 124, 134, 135, 137, 151, 155, 169, 178, 180, 198, 200, 208, 208, 228, 236, 249, 265, 284, 294, 300, 305, 307, 317, 325, 333, 338, 345, 378, 383, 388, 395, 396, 408, 412, 419, 426, 429, 446, 513, 516, 538, 538, 541, 548, 588, 598, 600, 607, 607, 620, 673, 737, 744, 749], "ζ = 1/2": [63, 63, 72, 72, 85, 85, 91, 91, 119, 119, 128, 128, 138, 138, 146, 146, 151, 151, 156, 156, 183, 183, 196, 196, 203, 203, 233, 233, 274, 274, 276, 276, 307, 307, 322, 322, 325, 325, 358, 358, 382, 382, 405, 405, 412, 412, 421, 421, 427, 427, 508, 508, 540, 540, 556, 556, 594, 594, 610, 610, 616, 616, 708, 708, 748, 748]}, "(0, 0, ζ)": {"ζ = 0": [0, 0, 0, 55, 55, 59, 85, 88, 95, 95, 108, 126, 126, 134, 136, 137, 137, 167, 181, 189, 189, 199, 199, 203, 213, 247, 250, 267, 267, 280, 297, 297, 307, 322, 327, 334, 334, 360, 367, 367, 386, 386, 391, 391, 405, 409, 418, 432, 432, 471, 507, 527, 527, 535, 535, 535, 586, 586, 599, 604, 604, 621, 653, 743, 748, 748], "ζ = 1/2*": [40, 40, 65, 65, 68, 84, 89, 99, 100, 100, 120, 126, 126, 131, 131, 141, 149, 164, 175, 175, 178, 196, 196, 199, 206, 230, 260, 260, 263, 268, 283, 283, 291, 317, 333, 343, 343, 365, 365, 368, 376, 383, 389, 389, 401, 406, 418, 428, 428, 442, 514, 514, 527, 541, 543, 543, 591, 591, 601, 610, 610, 618, 667, 735, 749, 749], "ζ = 1": [65, 65, 78, 78, 79, 79, 92, 92, 120, 120, 123, 123, 144, 144, 149, 149, 151, 151, 162, 162, 184, 184, 194, 194, 200, 200, 253, 253, 267, 267, 273, 273, 292, 292, 345, 345, 348, 348, 360, 360, 386, 386, 388, 388, 405, 405, 413, 413, 426, 426, 511, 511, 541, 541, 542, 542, 594, 594, 608, 608, 616, 616, 705, 705, 751, 751]}}, "density_of_states": {"bin_width_cm-1": 40, "percent_of_modes": [0, 7, 8, 11, 9, 5, 6, 7, 6, 7, 10, 0, 3, 6, 3, 6, 1, 1, 4]}, "mean_frequency_cm-1": 326, "mean_frequency_by_element_cm-1": {"Gd": 123, "W": 177, "O": 427}, "debye_temperature_of_the_mean_frequency_K": 626, "widest_gap_cm-1": 33, "branch_groups": [{"branches": 50, "range_cm-1": [0, 473], "kinetic_energy_percent": {"O": 53, "Gd": 24, "W": 23}}, {"branches": 6, "range_cm-1": [506, 558], "kinetic_energy_percent": {"O": 96}}, {"branches": 6, "range_cm-1": [586, 621], "kinetic_energy_percent": {"O": 99}}, {"branches": 4, "range_cm-1": [653, 752], "kinetic_energy_percent": {"O": 98}}], "zero_point_energy_meV_per_atom": 60.6, "vibrational_free_energy_meV_per_atom": {"50 K": 60, "100 K": 58, "200 K": 47, "298 K": 28, "600 K": -67, "1000 K": -249}, "vibrational_entropy_J_per_K_mol_atoms": {"50 K": 1.9, "100 K": 6.2, "200 K": 14.9, "298 K": 22.1, "600 K": 37.4, "1000 K": 49.6}, "isochoric_heat_capacity_J_per_K_mol_atoms": {"50 K": 3.9, "100 K": 9.0, "200 K": 16.1, "298 K": 19.8, "600 K": 23.4, "1000 K": 24.3}, "isochoric_specific_heat_at_298_K_J_per_g_K": 0.274, "mean_on_site_force_constant_N_per_m": {"Gd": 188, "W": 450, "O": 197}, "rms_displacement_along_one_axis_at_298_K_Å": {"Gd": 0.078, "W": 0.053, "O": 0.078}, "rms_displacement_along_one_axis_at_0_K_Å": {"Gd": 0.033, "W": 0.026, "O": 0.055}, "rms_displacement_by_axis_at_298_K_Å": {"Gd": {"c": 0.078, "perpendicular to c": 0.077}, "W": {"c": 0.052, "perpendicular to c": 0.053}, "O": {"c": 0.077, "perpendicular to c": 0.078}}}, "ground_state": {"method": "r²SCAN+U", "program": "dft", "energy_above_hull_meV_per_atom": 39, "magnetic_order": "ferromagnetic", "kind_of_order_is_decided_in_this_method": false}, "notes_on_the_results": {"notes": ["The optical frequencies at Γ are without the shift of the longitudinal modes, which takes none above the highest.", "The zone's boundary is listed only where a wave doubles the cell. The softest mode there has 94% of its kinetic energy on Gd. Gd moves furthest.", "The forces are those of its calculated ferromagnetic order at 0 K.", "Its d or f orbitals are ordered, and how its modes split depends on which of their states the search found.", "The remaining notes are on the crystal's structure and ground state.", "The crystal's relaxation began in space group Fd-3m with 22 atoms in the primitive cell, and didn't keep that symmetry.", "The lowest calculated mixture of competing phases rests on the fitted energy of W, with which that metal's compounds are usually off by 0.1 eV for each of its atoms, and seldom by over 0.3. Alloys and other metal-rich compounds of W are left out in r²SCAN+U, and one of them might lower the mixture.", "The magnetic order is undecided, since the lowest states are too close to rank with confidence."]}, "run_times": {"this_property": ["r²SCAN+U single point, 84 runs (spin-polarised): from 24 s (22 atoms, 128 k-points) to 9.8 min (44 atoms, 64 k-points) on 16 vCPUs, summing to 4.3 h.", "PBEsol+U single point, 4 runs (22 atoms, 3×3×3 k-mesh, spin-polarised): from 9 s (light settings) to 17 s on 4 vCPUs (Intel Xeon), summing to 47 s.", "PBEsol+U search for the lowest filling of the orbitals, 2 runs (22 atoms, 2×2×2 k-mesh, spin-polarised, light settings): 30 s to 1.8 min each on 4 vCPUs (Intel Xeon).", "PBEsol+U relaxation, 2 runs (22 atoms, spin-polarised): 9 s (5×5×5 k-mesh, 2 steps) and 30 s (3×3×3 k-mesh, 8 steps) on 16 vCPUs.", "PBEsol+U single point with band energies, 3 runs (22 atoms, 5×5×5 k-mesh, spin-polarised): from 9 s (bands at 30 k-points) to 12 s (bands at 50 k-points) on 16 vCPUs (AMD EPYC), summing to 31 s.", "PBEsol+U DFPT permittivity and Born charges with their ground state (22 atoms, 4×4×4 k-mesh, further k-points of its own for the field's response, spin-polarised): 63 s on 16 vCPUs (AMD EPYC).", "phonopy, phonon spectrum and thermal properties from given force constants (22 atoms): 13 s on 4 vCPUs (AMD EPYC).", "phonopy, phonon density of states from given force constants (22 atoms): 7 s on 4 vCPUs (AMD EPYC).", "phonopy, phonon dispersion from given force constants (22 atoms): 1 s on 4 vCPUs (AMD EPYC).", "Together these used 69 vCPU-hours."]}}